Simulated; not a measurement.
{"formula": "ScNiBi", "space_group": "F-43m", "property": "self-trapping of a carrier as a small polaron", "of": {"carrier": "hole"}, "method": {"name": "r²SCAN supercell at one k-point, searched from several distortions in PBEsol, with the carrier's self-interaction avoided by taking its energy from an orbital of the distorted, neutral cell and its forces from a run with a twentieth of it", "program": "VASP 6.6.1, with our DFT code for the permittivities", "known_error": "In 34 cases in oxides and halides, of which only three were free holes, it agreed with measurement on whether a carrier traps itself."}, "notes": ["The values leave out spin–orbit coupling.", "The remaining notes are on the crystal's structure and ground state.", "Without spin–orbit coupling, the gap in r²SCAN of a compound of Pb, Bi or Po can be far wider than the real one, as it is in PbTe and Bi₂Te₃."], "structure": {"cell": {"a": 6.21}, "sites": [["Sc", "4a", 0, 0, 0], ["Ni", "4c", 0.25, 0.25, 0.25], ["Bi", "4b", 0.5, 0.5, 0.5]], "relaxed_in": "r²SCAN", "starting_structure": "a calculated one from the Materials Project"}, "values": {"trapping_energy_eV": 0.0}, "ground_state": {"method": "r²SCAN", "program": "our DFT code", "energy_above_hull_meV_per_atom": 0, "magnetic_order": "none"}, "notes_on_the_results": {"notes": ["The supercell has 48 atoms, and its images lie 10.8 Å apart. In that cell, at one mean-value k-point, away from Γ, VASP relaxed three starting distortions with PBEsol, in which none bound the hole, and then the likeliest of them with r²SCAN. In r²SCAN, at that k-point, the undistorted cell's highest filled orbital is 46% on Sc, 31% on Ni and 23% on Bi, counting only what lies within spheres about the atoms.", "No self-trapped hole was found. From the likeliest starting structure it spread too far to count as localised in both functionals, even when the forces that it exerts on the atoms were artificially increased. So the trapping energy is given as 0. A large polaron, wider than the cell, isn't ruled out.", "A starting distortion around a single atom was calculated for Sc, Ni and Bi. The ions of Ni are kept low-spin, and the method hasn't been tested on them."]}, "run_times": {"this_property": ["Our DFT code, r²SCAN single point (3 atoms, 6×6×6 k-mesh): 5 s on 4 vCPUs (AMD EPYC).", "Our DFT code, r²SCAN DFPT Γ-point phonons, permittivity and Born charges with their ground state (3 atoms, 7×7×7 k-mesh, further k-points of its own for the field's response): 20 s on 4 vCPUs (AMD EPYC)."]}}